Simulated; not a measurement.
{"formula": "In(OH)3", "space_group": "R-3", "property": "relaxed structure and ground state", "method": {"name": "PBE0", "program": "dft", "in_general": "The crystal is relaxed with density functional theory in a plane-wave PAW code, using PBE0, a hybrid functional with a quarter of exact exchange, with spin. DFT starts from a learned potential's guess (PET-MAD or PET-OMat) where that lies near the starting structure, and from the starting structure too where the guess goes far. A few collinear magnetic orders are tried wherever a moment survives, and the relaxation keeps the starting symmetry unless such an order lowers it. All this is at 0 K, for perfectly ordered crystals, without zero-point energy, spin–orbit coupling, a Hubbard U or long-range dispersion forces. Here r²SCAN relaxes each crystal first and searches its magnetic orders. PBE0 then relaxes it again on a coarser k-mesh, and its energy is corrected to the usual mesh by the change that r²SCAN shows between the two. In HSE06, where we tested it, that leaves an error of about 2 meV per atom in an insulator, and up to 20 in a metal. Where both functionals give a crystal no moments and a gap of over 0.15 eV, and r²SCAN shows that the coarser mesh displaces its structure, that is corrected in the same way.", "caveats": ["The real crystal is cubic, with each H in one of two places at random. This is an ordered model of it."]}, "values": {"volume_Å3_per_atom": 9.09, "density_g_per_cm3": 4.33, "formation_energy_eV_per_atom": -1.308, "band_gap_eV": 5.38, "least_direct_gap_eV": 5.5, "magnetic_order": "none"}, "structure": {"cell": {"a": 11.332, "c": 6.87}, "sites": [["In", "3a", 0, 0, 0], ["In", "9e", 0.5, 0, 0], ["O", "18f", 0.0079, 0.1624, 0.177], ["O", "18f", 0.0525, 0.2732, 0.6025], ["H", "18f", 0.0226, 0.5987, 0.6515], ["H", "18f", 0.0722, 0.8811, 0.7375]], "relaxed_in": "PBE0", "starting_structure": "a calculated one from the Materials Project", "before_relaxation": {"space_group": "R-3", "cell": {"a": 11.299, "c": 6.842}, "sites": [["In", "3a", 0, 0, 0], ["In", "9e", 0.5, 0, 0], ["O", "18f", 0.0059, 0.1628, 0.1761], ["O", "18f", 0.0541, 0.2744, 0.6059], ["H", "18f", 0.0256, 0.6002, 0.6485], ["H", "18f", 0.0758, 0.8808, 0.7379]]}}, "notes_on_the_results": {"notes": ["Relaxed In(OH)₃: space group R-3, 28 atoms in the primitive cell, 9.09 Å³ per atom, 4.33 g/cm³", "Neighbours: In1 has 6 O at 2.17 Å [InO₆ octahedron]. In2 has 6 O (4 at 2.16 and 2 at 2.20 Å) [InO₆ octahedron, angles 86 to 94°]. O1 has 1 H at 0.98 Å and 2 In at 2.16 and 2.17 Å (In–O–In 135°). O2 has 1 H at 0.98 Å and 2 In at 2.16 and 2.20 Å (In–O–In 133°). H1 has 1 O at 0.98 Å, and faces 1 O at 1.89 Å (O–H···O 176°). H2 has 1 O at 0.98 Å, and faces 1 O at 1.73 Å (O–H···O 173°). The shortest In–In distance is 3.99 Å.", "Formation energy: −1.308 eV per atom, from tetragonal In (space group I4/mmm), O₂ molecules and H₂ molecules.", "Magnetism: no moments.", "r²SCAN had relaxed the crystal to 9.07 Å³ per atom.", "Band gap (PBE0): 5.38 eV, indirect, from the zone-boundary point k = (0, 1, 0.5) to Γ. The least direct gap is 5.50 eV, at Γ. On this structure r²SCAN's gap is 3.58 eV, and its least direct gap is 3.68 eV. Here k is in the reciprocal axes of the conventional cell."]}, "run_times": {"this_calculation": ["The learned potential PET-MAD, first guess at the structure, which DFT may not use (28 atoms): 15 s on 4 vCPUs (AMD EPYC).", "r²SCAN single point, 3 runs (28 atoms): from 5 s (3×3×3 k-mesh) to 10 s (175 k-points) on 4 vCPUs, summing to 24 s.", "r²SCAN single point (28 atoms, 175 k-points): 6 s on 16 vCPUs (AMD EPYC).", "r²SCAN relaxation (28 atoms, 32 k-points, 4 steps): 7 s on 4 vCPUs (AMD EPYC 9R45).", "PBE0 relaxation (28 atoms, 3×3×3 k-mesh, 6 steps): 32 s on 16 vCPUs (AMD EPYC).", "r²SCAN single point with band energies (28 atoms, 32 k-points, bands at 41 k-points): 4 s on 16 vCPUs (AMD EPYC).", "r²SCAN single point with band energies (28 atoms, 32 k-points, bands at 6 k-points): 6 s on 4 vCPUs (AMD EPYC).", "PBE0 single point with band energies (28 atoms, 3×3×3 k-mesh, bands at 1 k-point): 22 s on 16 vCPUs (Intel Xeon).", "Together these used 21 vCPU-minutes."]}}